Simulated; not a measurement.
{"material": "Si/Ge on Si₀.₂₅Ge₀.₇₅(001)", "family": "junctions of silicon, germanium and tin", "design": {"substrate": "Si0.25Ge0.75", "face": "001", "first": "Si", "second": "Ge"}, "junction": "Si/Ge on Si₀.₂₅Ge₀.₇₅(001)", "substrate": "Si0.25Ge0.75", "face": "001", "method": "VASP. Each layer is strained to the substrate's lattice and relaxed in r²SCAN+rVV10. Its band edges are HSE06's, plus the shift that spin–orbit coupling gives the valence edge in r²SCAN. A superlattice of the two, relaxed in r²SCAN, lines them up. An alloy's conduction edge is the centre of its lowest unfolded valley.", "check_against_measurements": {"summary": "Against 19 measured junctions on (001), the barrier for holes missed by 0.10 eV on average, which passed narrowly. Most were measured by only one laboratory each, 17 have pure silicon as one side, and only three differ in tin, by up to 10%. The four barriers for electrons all join silicon to alloys with at most 35% germanium, so those in germanium-rich or tin alloys are unchecked, as are junctions of germanium with its tin alloys, the (110) face and the gaps.", "properties": {"barrier for holes": {"bar": "met", "least_change_taken_as_resolved": "0.2 eV"}, "barrier for electrons": {"bar": "missed, with only four measured junctions against the six needed, though those were 0.05 eV off on average", "least_change_taken_as_resolved": "0.2 eV"}}}, "limits": "The atoms are at rest and the interfaces abrupt. Each layer is taken as coherent and uniform, whether or not it could be grown so. This method's gaps are mostly too small, by up to about 0.3 eV in cubic III–V compounds, 0.5 in cubic II–VI ones and 0.9 in ZnO, so it can close a narrow gap that is really open.", "definition": "A barrier is the step in energy that a carrier meets in passing from the first layer into the second, as the mean of the superlattice's two interfaces. For electrons it is the second layer's conduction edge less the first's, and for holes the first layer's valence edge less the second's.", "barriers_eV": {"HSE06": {"electrons": 0.727, "holes": -0.556}, "HSE06 with spin–orbit coupling": {"electrons": 0.727, "holes": -0.651}}, "alignment_as_calculated": "of type III (a broken gap), with electrons in the first layer and holes in the second, whose edges overlap by 0.02 eV (within the method's error of touching)", "first_layer": {"material": "Si", "cell": "four atoms", "unstrained_a_by_Vegards_law_A": 5.432, "mean_strain_in_plane_percent": 3.02, "strain_along_growth_axis_percent": -2.31, "mean_tensile_stress_in_plane_GPa": 5.1, "mean_bond_lengths_A": {"Si–Si": 2.382}, "band_gap_eV": {"HSE06": 0.628, "HSE06 with spin–orbit coupling": 0.627}, "HSE06_valleys_above_conduction_edge_eV": {"Δ": [0.49, 0.49, -0.0], "X": [0.63, 0.63, 0.2], "L": [1.12, 1.12, 1.12, 1.12], "Γ": [2.3]}, "r2SCAN_splitting_of_top_two_valence_bands_eV": 0.356, "structure_before_relaxing": {"cell_A": [[3.957, 0.0, 0.0], [0.0, 3.957, 0.0], [0.0, 0.0, 5.282]], "symbols": ["Si", "Si", "Si", "Si"], "positions_A": [[0.0, 0.0, 0.66], [1.978, 0.0, 1.981], [1.978, 1.978, 3.301], [0.0, 1.978, 4.622]]}, "structure_after_relaxing": {"cell_A": [[3.957, 0.0, 0.0], [0.0, 3.957, 0.0], [0.0, 0.0, 5.306]], "symbols": ["Si", "Si", "Si", "Si"], "positions_A": [[-0.0, 0.0, 0.663], [1.978, -0.0, 1.99], [1.978, 1.978, 3.316], [0.0, 1.978, 4.643]]}}, "second_layer": {"material": "Ge", "cell": "four atoms", "unstrained_a_by_Vegards_law_A": 5.65, "mean_strain_in_plane_percent": -0.96, "strain_along_growth_axis_percent": 0.76, "mean_tensile_stress_in_plane_GPa": -1.5, "mean_bond_lengths_A": {"Ge–Ge": 2.437}, "band_gap_eV": {"HSE06": 0.8, "HSE06 with spin–orbit coupling": 0.704}, "HSE06_valleys_above_conduction_edge_eV": {"L": [0.0, 0.0, 0.0, 0.0], "Δ": [0.13, 0.13, 0.3], "Γ": [0.17], "X": [0.34, 0.34, 0.48]}, "r2SCAN_splitting_of_top_two_valence_bands_eV": 0.078, "structure_before_relaxing": {"cell_A": [[3.957, 0.0, 0.0], [0.0, 3.957, 0.0], [0.0, 0.0, 5.701]], "symbols": ["Ge", "Ge", "Ge", "Ge"], "positions_A": [[0.0, 0.0, 0.713], [1.978, 0.0, 2.138], [1.978, 1.978, 3.563], [0.0, 1.978, 4.989]]}, "structure_after_relaxing": {"cell_A": [[3.957, 0.0, 0.0], [0.0, 3.957, 0.0], [0.0, 0.0, 5.693]], "symbols": ["Ge", "Ge", "Ge", "Ge"], "positions_A": [[0.0, -0.0, 0.712], [1.978, 0.0, 2.135], [1.978, 1.978, 3.558], [-0.0, 1.978, 4.981]]}}, "superlattice_before_relaxing": {"cell_A": [[3.957, 0.0, 0.0], [0.0, 3.957, 0.0], [0.0, 0.0, 32.997]], "symbols": ["Si", "Si", "Si", "Si", "Si", "Si", "Si", "Si", "Si", "Si", "Si", "Si", "Ge", "Ge", "Ge", "Ge", "Ge", "Ge", "Ge", "Ge", "Ge", "Ge", "Ge", "Ge"], "positions_A": [[0.0, 0.0, 0.663], [1.978, 0.0, 1.99], [1.978, 1.978, 3.316], [0.0, 1.978, 4.643], [0.0, 0.0, 5.97], [1.978, 0.0, 7.296], [1.978, 1.978, 8.623], [0.0, 1.978, 9.949], [0.0, 0.0, 11.276], [1.978, 0.0, 12.602], [1.978, 1.978, 13.929], [0.0, 1.978, 15.256], [0.0, 0.0, 16.63], [1.978, 0.0, 18.054], [1.978, 1.978, 19.477], [0.0, 1.978, 20.9], [0.0, 0.0, 22.323], [1.978, 0.0, 23.746], [1.978, 1.978, 25.17], [0.0, 1.978, 26.593], [0.0, 0.0, 28.016], [1.978, 0.0, 29.439], [1.978, 1.978, 30.862], [0.0, 1.978, 32.286]]}, "superlattice_after_relaxing": {"cell_A": [[3.957, 0.0, 0.0], [0.0, 3.957, 0.0], [0.0, 0.0, 32.997]], "symbols": ["Si", "Si", "Si", "Si", "Si", "Si", "Si", "Si", "Si", "Si", "Si", "Si", "Ge", "Ge", "Ge", "Ge", "Ge", "Ge", "Ge", "Ge", "Ge", "Ge", "Ge", "Ge"], "positions_A": [[-0.0, -0.0, 0.675], [1.978, -0.0, 1.994], [1.978, 1.978, 3.319], [-0.0, 1.978, 4.645], [-0.0, -0.0, 5.971], [1.978, -0.0, 7.297], [1.978, 1.978, 8.622], [0.0, 1.979, 9.948], [0.0, 0.0, 11.274], [1.979, 0.0, 12.6], [1.979, 1.979, 13.925], [0.0, 1.979, 15.244], [0.0, 0.0, 16.615], [1.978, 0.0, 18.045], [1.978, 1.978, 19.469], [0.0, 1.978, 20.894], [-0.0, -0.0, 22.319], [1.978, -0.0, 23.745], [1.978, 1.978, 25.171], [-0.0, 1.978, 26.597], [-0.0, -0.0, 28.022], [1.978, -0.0, 29.447], [1.978, 1.978, 30.871], [-0.0, 1.978, 32.302]]}, "run_times": ["r²SCAN+rVV10 relaxation of a strained layer in VASP, 2 runs (4 atoms): 34 to 183 s each on 16 vCPUs (AMD EPYC, Intel Xeon).", "r²SCAN and HSE06 levels of a strained layer in VASP, 2 runs (4 atoms): 13 to 183 s each on 16 vCPUs (AMD EPYC, Intel Xeon).", "r²SCAN levels of a strained layer, without and with spin–orbit coupling, in VASP, 2 runs (4 atoms): 20 to 90 s each on 16 vCPUs (AMD EPYC).", "r²SCAN relaxation of the superlattice in VASP (24 atoms): 221 s on 16 vCPUs (AMD EPYC)."]}